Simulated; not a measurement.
{"formula": "Ba4Au3Al", "space_group": "Pmm2", "property": "plasma frequency and Fermi velocity", "method": {"name": "r²SCAN", "program": "The DFT code and BoltzTraP2 26.3.1", "known_error": "In our tests on 28 metals, its plasma frequencies missed the measured ones by 13% in the median and were mostly too high, most of all in the magnets Fe and FeSn, at 1.7 and 2.6 times the measured."}, "notes": ["BoltzTraP2 interpolated the bands from 360 irreducible k-points. The sums over the Fermi surface are at 300 K, without spin–orbit coupling. The plasma frequency is Drude's, unscreened. All electrons are taken to have one mean free path λ, which isn't calculated. Correlations that make electrons heavier are left out."], "structure": {"cell": {"a": 4.683, "b": 4.838, "c": 12.312}, "sites": [["Ba", "1a", 0, 0, 0], ["Ba", "1b", 0, 0.5, 0.2942], ["Ba", "1c", 0.5, 0, 0.5131], ["Ba", "1d", 0.5, 0.5, 0.7793], ["Au", "1a", 0, 0, 0.7185], ["Au", "1b", 0, 0.5, 0.5712], ["Au", "1c", 0.5, 0, 0.1931], ["Al", "1d", 0.5, 0.5, 0.0964]], "relaxed_in": "r²SCAN", "starting_structure": "a calculated one from the Alexandria database"}, "values": {"plasma_frequency_eV": 2.8, "rms_fermi_velocity_1e5_m_per_s": 4.21, "resistivity_times_mean_free_path_1e-16_ohm_m2": 28.3, "lowest_plasma_frequency_eV": 1.59, "highest_plasma_frequency_eV": 3.25, "resistivity_times_mean_free_path_along_best_axis_1e-16_ohm_m2": 20.9, "resistivity_times_mean_free_path_along_worst_axis_1e-16_ohm_m2": 84.2}, "ground_state": {"method": "r²SCAN", "program": "dft", "energy_above_hull_meV_per_atom": 57, "magnetic_order": "none"}, "notes_on_the_results": {"notes": ["The plasma frequency is 3.25 eV along b, 3.22 along a and 1.59 along c, with a root mean square of 2.80. On their own k-mesh, these sums have 0.59 states per eV and atom at the Fermi level.", "The resistivity times λ is 20.9 × 10⁻¹⁶ Ω m² along a, 21.5 along b and 84.2 along c, with a harmonic mean of 28.3."]}, "run_times": {"this_property": ["r²SCAN single point with band energies (8 atoms, 168 k-points, bands at 64 k-points): 31 s on 4 vCPUs (AMD EPYC).", "r²SCAN single point with band energies, 4 runs (8 atoms, 168 k-points): from 11 s (bands at 140 k-points) to 26 s (bands at 320 k-points) on 16 vCPUs (AMD EPYC), summing to 76 s.", "BoltzTraP2, band interpolation and Boltzmann transport, 3 runs (8 atoms, 7 bands): from 3 s (64 irreducible k-points) to 4 s (360 irreducible k-points) on 4 vCPUs (AMD EPYC), summing to 10 s.", "Together these used 23 vCPU-minutes."]}}